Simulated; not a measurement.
{"formula": "Al4B6O15", "space_group": "R3", "property": "lattice thermal conductivity", "of": {"temperature_K": 300}, "method": {"name": "the phonons' Boltzmann equation with three-phonon, four-phonon and isotope scattering, and wave-like tunnelling between branches, on forces from r²SCAN", "program": "The DFT code, phono3py 4.13 and FourPhonon 1.3, with our own scripts for the force constants", "known_error": "In our test of r²SCAN near 300 K on 44 crystals that are bonded in three dimensions, it lay typically 13% above single crystals' measured values and 50% above polycrystals', and one in ten was off by a factor of 2."}, "notes": ["The crystal is taken as perfectly ordered, and any mixing of its elements on one kind of site, as in a solid solution, would usually lower the conductivity, and greatly if their masses differ widely.", "The conductivity is a mean over directions, for the perfect lattice as it is at 0 K, whether or not that survives to this temperature.", "The force constants were fitted to the forces in 92 randomly displaced supercells, with Born charges found by perturbation theory with r²SCAN.", "The strongest bonds set the cubic forces' share, which says little of a loosely held atom.", "The carriers' medians are weighted by the heat that each mode carries, and that of the free path needn't be the product of the other two. These medians follow whichever modes still carry the heat, so more scattering can raise them.", "The carriers' speed along a direction is only its part that way, and the figures that name no direction are of the mean.", "Branches are counted from the lowest at each wavevector.", "The phonons' mesh has 189 wavevectors, and a listed mode's share of the heat is that of all its equivalent wavevectors together. The modes nearest Γ also stand for the longer waves that the mesh misses, so their shares, and those of the lowest frequencies, depend on the mesh.", "Tunnelling between branches is in the conductivity, and is left out of the shares of the heat and of the medians.", "The grains' walls are taken to scatter every phonon. The values by axis within one grain have the bulk crystal's tunnelling.", "An element's sites are numbered in the order in which the structure lists them.", "Wavevectors q are in the reciprocal axes of the conventional cell. After ≡ comes the shortest equivalent one.", "The remaining notes are on the crystal's structure and ground state.", "The gap in r²SCAN is typically 20 to 30% too narrow, by our tests."], "values": {"conductivity_W_per_m_K": 15, "conductivity_by_axis_W_per_m_K": {"a": 11, "b": 11, "c": 24}, "isotopically_pure_conductivity_W_per_m_K": 15, "conductivity_in_100_nm_grains_W_per_m_K": 8.1, "conductivity_by_axis_within_one_100_nm_grain_W_per_m_K": {"a": 5.6, "b": 5.6, "c": 13}, "frequency_below_which_heat_is_carried_in_100_nm_grains_cm-1": {"50%": 114, "90%": 273}, "percent_of_heat_by_the_lowest_three_branches_in_100_nm_grains": 78, "lattice_thermal_diffusivity_mm2_per_s": 6.6, "isochoric_heat_capacity_MJ_per_m3_K": 2.3, "heat_carriers": {"median_free_path_nm": 78, "median_speed_km_per_s": 4.8, "median_lifetime_ps": 14, "percent_of_heat_capacity_that_carries_half_the_heat": 0.77}, "heat_carriers_along_the_best_direction": {"median_speed_km_per_s": 4.1, "median_lifetime_ps": 12, "percent_of_heat_capacity_that_carries_half_the_heat": 0.69}, "heat_carriers_along_the_worst_direction": {"median_speed_km_per_s": 3.4, "median_lifetime_ps": 18, "percent_of_heat_capacity_that_carries_half_the_heat": 0.33}, "frequency_below_which_heat_is_carried_cm-1": {"50%": 91, "90%": 197}, "percent_of_heat_by_frequency_cm-1": {"0 to 100": 55, "100 to 150": 31, "150 to 200": 5, "200 to 250": 3, "250 to 300": 2, "over 300": 4}, "percent_of_heat_by_branch": {"1": 33, "2": 31, "3": 24, "4": 1, "5": 1, "6": 1, "7 to 75": 9}, "modes_that_carry_the_most_heat": [{"branch": 3, "at": "q = (1/3, 0, 0)", "equivalent_wavevectors": 6, "frequency_cm-1": 83, "speed_km_per_s": 7.0, "lifetime_ps": 19, "percent_of_heat": 6.9}, {"branch": 2, "at": "q = (1/3, 0, 0)", "equivalent_wavevectors": 6, "frequency_cm-1": 63, "speed_km_per_s": 5.9, "lifetime_ps": 26, "percent_of_heat": 6.7}, {"branch": 1, "at": "q = (1/3, 0, 0)", "equivalent_wavevectors": 6, "frequency_cm-1": 50, "speed_km_per_s": 4.6, "lifetime_ps": 35, "percent_of_heat": 5.5}, {"branch": 3, "at": "q = (1/3, 0, 1/7)", "equivalent_wavevectors": 6, "frequency_cm-1": 115, "speed_km_per_s": 8.7, "lifetime_ps": 12, "percent_of_heat": 5.3}, {"branch": 2, "at": "q = (0, 1/3, 1/7)", "equivalent_wavevectors": 6, "frequency_cm-1": 72, "speed_km_per_s": 5.5, "lifetime_ps": 30, "percent_of_heat": 5.3}, {"branch": 3, "at": "q = (0, 0, 1/7)", "equivalent_wavevectors": 2, "frequency_cm-1": 87, "speed_km_per_s": 11, "lifetime_ps": 22, "percent_of_heat": 4.3}, {"branch": 1, "at": "q = (0, 1/3, 1/7)", "equivalent_wavevectors": 6, "frequency_cm-1": 60, "speed_km_per_s": 4.6, "lifetime_ps": 31, "percent_of_heat": 3.9}, {"branch": 2, "at": "q = (1/3, 0, 1/7)", "equivalent_wavevectors": 6, "frequency_cm-1": 74, "speed_km_per_s": 5.2, "lifetime_ps": 22, "percent_of_heat": 3.6}], "heat_capacity_weighted_anharmonic_linewidth_percent_of_frequency": 0.8, "cubic_forces_at_classical_thermal_displacements_percent_of_harmonic": 11, "four_phonon_percent_of_heat_carrying_phonons_scattering": 6, "tunnelling_percent_of_conductivity": 3}, "structure": {"cell": {"a": 11.44, "c": 6.48}, "sites": [["Al", "3a", 0, 0, 0], ["Al", "9b", 0.0243, 0.7675, 0.0578], ["B", "9b", 0.185, 0.0422, 0.3136], ["B", "9b", 0.1968, 0.1356, 0.6579], ["O", "9b", 0.0578, 0.155, 0.1805], ["O", "9b", 0.0702, 0.6844, 0.2594], ["O", "9b", 0.1549, 0.1176, 0.8594], ["O", "9b", 0.1622, 0.0274, 0.5254], ["O", "9b", 0.1748, 0.7979, 0.8999]], "relaxed_in": "r²SCAN", "starting_structure": "a calculated one from the Materials Project"}, "ground_state": {"method": "r²SCAN", "program": "dft", "energy_above_hull_meV_per_atom": 0, "magnetic_order": "none"}, "notes_on_the_results": {"notes": ["The conductivity would be 6% higher without four-phonon scattering, and unchanged in the relaxation-time approximation.", "Our own correction for the longest sound waves, which phono3py's mesh samples poorly, gives 20% of the conductivity.", "Tunnelling isn't calculated again for the mean values without four-phonon scattering, with one isotope of each element and in grains, but is held at 0.43 W/(m K).", "By the fitted force constants, the lowest optical mode at Γ is 172 cm⁻¹, moving the atoms mostly perpendicular to c, with 80% of its kinetic energy on O (65% on O4) and 15% on B; and the lowest mode of the waves that double the cell, at q = (0, 1/2, 1) ≡ (1/2, 1/2, 0), is 82 cm⁻¹, moving the atoms mostly perpendicular to c, with 60% of its kinetic energy on O (16% on O4 and 12% on O2), 25% on Al (18% on Al2) and 15% on B.", "A separate calculation of its harmonic spectrum, by frozen waves, found no imaginary mode at its own wavevectors."]}, "run_times": {"this_property": ["Drawing of randomly displaced supercells: 3 s on 4 vCPUs (AMD EPYC).", "r²SCAN single point, 86 runs: from 8 s (75 atoms, 2×2×2 k-mesh) to 44 s (125 atoms, 9 k-points) on 16 vCPUs, summing to 17 min.", "r²SCAN single point, 10 runs: from 14 s to 28 s (both of those: 100 atoms, 2 k-points) on 4 vCPUs (AMD EPYC), summing to 3.8 min.", "r²SCAN DFPT permittivity and Born charges with their ground state (25 atoms, 54 k-points, further k-points of its own for the field's response): 9 s on 16 vCPUs (AMD EPYC).", "phono3py and FourPhonon, phonon Boltzmann transport with three-phonon scattering and randomly sampled four-phonon processes, after a fit of force constants to given forces (25 atoms, 189 three-phonon q-points): 8.5 min on 16 vCPUs (AMD EPYC).", "Together these used 7.0 vCPU-hours."]}}